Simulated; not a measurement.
{"material": "amorphous Si₇₅C₁₇O₈ at 2.451 g/cm³", "family": "covalent amorphous films", "design": {"base": "Si", "second": "C", "second_percent": 17, "third": "O", "third_percent": 8, "fourth": null, "fourth_percent": 0, "packing": 101}, "nominal_atomic_percent": {"C": 17.0, "O": 8.0, "Si": 75.0}, "method": "One cell of this glass, which learned potentials quenched from the melt and DFT then relaxed. One cell's values scatter about the glass's. Springs hindered gas molecules from forming while it was hot, and O from bonding to C or H. The density is an input. So fast a quench leaves far more dangling bonds than a real film has, and the composition may really crystallise or unmix. VASP then calculated the cells in r²SCAN+rVV10 at one k-point, without spin. A cell counts as relaxed if no force is over 0.15 eV/Å. A learned potential proposes how the ions follow a strain or a field, and directions in which it slides are pinned. That can leave one cell's modulus a fifth too high. The moduli are Voigt's averages, an upper bound. Neighbours are counted within 0.4 Å of the sum of their covalent radii but not across four-membered rings, and their means are over the atoms other than hydrogen. The mean bond length averages each kind of bond's median, and leaves out bonds to hydrogen. The formation energy is from the elements' crystals and molecules, whose runs had their own cutoff and k-meshes, with no correction. The electrons' responses are plain r²SCAN's. The spectrum is of independent electrons on a finer mesh, with the empty bands raised by HSE06's shift. The index is at 633 nm, from ε∞ in a finite field, with that spectrum's dispersion. A defect's absorption can pull a cell's index below √ε∞.", "check_against_measurements": {"summary": "Against measurements on deposited films, at their measured densities, this method's mean error, and its root-mean-square error in a change, were: Young's modulus 15% high and 31% (9 cases, and 4 with no value); index 31% high and 76% (10 cases, and 7 with no value); dielectric constant κ 4% low and 23% (13 cases, and 1 with no value). Over amorphous materials of all sorts, they were 1% high and 2% for 50 bond lengths, and 1% high and 13% for 53 coordination numbers. The index did no better than predicting no change. No formation energy or thermal conductivity was compared.", "properties": {"Young's modulus": {"bar": "missed, with an error in a change of 31%, against a bar of 22% and 143% for predicting no change", "least_change_taken_as_resolved": "37%"}, "dielectric constant κ": {"bar": "missed, with an error in a change of 23%, against a bar of 15% and 40% for predicting no change", "least_change_taken_as_resolved": "27%"}, "mean bond length": {"bar": "missed, with an error in a change of 2.7% among films, against a bar of 2% and 22% for predicting no change", "least_change_taken_as_resolved": "4%"}, "mean coordination number": {"bar": "missed, with an error in a change of 13% (15% among films), against a bar of 10% and 69% for predicting no change", "least_change_taken_as_resolved": "17%"}}, "failed": {"refractive index": "an error in a change of 76%, against a bar of 3.5% and 18% for predicting no change"}}, "atoms_in_the_cell": {"C": 17, "O": 8, "Si": 75}, "density_g_per_cm3": 2.451, "youngs_modulus_gpa": 148.523, "mean_coordination": 3.84, "mean_bond_length_angstrom": 2.162, "formation_energy_ev_per_atom": -0.098, "pressure_gpa": -3.218, "bulk_modulus_gpa": 85.891, "shear_modulus_gpa": 61.282, "hse06_gap_between_levels_at_gamma_ev": 0.405, "failures": ["It gave no response to a field. Its gap in r²SCAN is under 0.25 eV, which is too narrow for a finite field."], "structure_from_the_learned_potential": {"cubic_cell_side_angstrom": 11.822, "positions_angstrom": {"C": [[8.473, 11.161, 9.271], [10.644, 0.473, 10.764], [4.283, 5.357, 9.802], [10.267, 1.623, 7.832], [5.28, 11.564, 0.838], [4.621, 2.399, 11.099], [4.707, 2.878, 8.125], [8.325, 11.379, 6.239], [5.36, 0.297, 6.241], [7.261, 6.876, 3.892], [9.489, 3.281, 10.387], [9.063, 8.269, 2.376], [8.358, 10.869, 0.839], [6.129, 9.524, 7.857], [5.4, 11.744, 9.353], [7.403, 1.973, 8.267], [7.419, 1.363, 11.277]], "O": [[6.351, 8.979, 1.665], [6.626, 9.711, 10.868], [3.821, 9.453, 11.659], [9.184, 8.594, 5.374], [1.144, 9.653, 6.45], [6.671, 3.91, 10.061], [6.378, 9.549, 5.039], [0.291, 2.744, 9.73]], "Si": [[10.304, 4.99, 10.135], [2.757, 9.271, 6.223], [0.342, 8.735, 10.932], [7.381, 1.974, 1.272], [10.972, 11.2, 2.089], [5.506, 3.64, 4.674], [4.362, 10.213, 8.668], [5.926, 1.248, 4.633], [2.776, 6.086, 3.024], [5.409, 4.16, 6.939], [9.859, 3.301, 6.903], [11.705, 0.945, 6.764], [3.98, 8.567, 10.297], [3.614, 8.081, 4.188], [5.033, 3.64, 9.867], [5.359, 1.103, 2.228], [9.88, 8.433, 10.775], [3.237, 2.231, 2.371], [8.608, 6.532, 10.391], [2.062, 11.253, 9.371], [2.082, 0.234, 11.562], [8.782, 0.269, 2.309], [11.065, 6.032, 4.219], [10.604, 5.4, 7.722], [0.606, 2.363, 5.068], [7.659, 3.753, 7.49], [1.897, 7.627, 9.593], [1.782, 3.376, 10.002], [11.771, 10.598, 5.77], [1.47, 8.179, 1.115], [7.64, 4.287, 1.522], [9.088, 7.593, 4.039], [9.005, 3.113, 4.696], [3.503, 11.662, 5.976], [0.646, 5.956, 6.286], [2.197, 0.919, 4.084], [11.034, 3.604, 3.647], [3.621, 10.709, 0.858], [2.557, 9.582, 2.645], [0.85, 10.906, 3.612], [3.344, 4.047, 3.943], [8.204, 0.744, 4.643], [2.854, 2.944, 7.923], [6.277, 7.648, 7.394], [2.06, 0.825, 7.572], [2.452, 5.542, 10.494], [7.747, 2.665, 10.014], [7.03, 6.185, 0.282], [9.609, 9.48, 1.172], [11.556, 2.937, 1.419], [0.495, 6.408, 2.255], [7.378, 7.7, 2.088], [8.636, 0.623, 7.851], [9.642, 3.731, 0.452], [11.743, 0.753, 0.441], [4.949, 6.573, 11.095], [8.777, 0.033, 11.049], [11.749, 5.008, 0.325], [8.226, 6.159, 8.083], [6.536, 10.593, 6.322], [2.453, 7.226, 7.378], [4.519, 6.099, 8.02], [2.968, 2.343, 11.757], [10.668, 2.001, 9.671], [1.972, 4.004, 5.956], [5.644, 1.254, 7.987], [7.34, 4.892, 3.81], [6.768, 10.45, 9.372], [6.022, 7.893, 4.973], [3.112, 6.482, 0.75], [11.626, 10.829, 9.867], [5.555, 0.846, 11.066], [9.588, 9.893, 6.319], [9.747, 9.835, 8.819], [6.627, 10.24, 0.643]]}}, "structure_relaxed_by_dft": {"cubic_cell_side_angstrom": 11.822, "positions_angstrom": {"C": [[8.475, 11.161, 9.266], [10.664, 0.449, 10.751], [4.261, 5.346, 9.791], [10.274, 1.625, 7.824], [5.287, 11.565, 0.855], [4.668, 2.429, 11.119], [4.707, 2.874, 8.112], [8.315, 11.381, 6.238], [5.343, 0.303, 6.229], [7.248, 6.87, 3.895], [9.5, 3.252, 10.397], [9.059, 8.268, 2.392], [8.36, 10.869, 0.849], [6.085, 9.541, 7.862], [5.405, 11.769, 9.376], [7.409, 1.971, 8.255], [7.435, 1.367, 11.283]], "O": [[6.358, 8.953, 1.648], [6.627, 9.722, 10.868], [3.851, 9.416, 11.742], [9.128, 8.56, 5.42], [1.09, 9.6, 6.408], [6.69, 3.934, 9.981], [6.363, 9.565, 5.018], [0.311, 2.719, 9.723]], "Si": [[10.296, 4.992, 10.206], [2.714, 9.256, 6.159], [0.328, 8.711, 10.938], [7.393, 1.977, 1.282], [10.986, 11.189, 2.073], [5.496, 3.647, 4.649], [4.348, 10.234, 8.8], [5.922, 1.258, 4.622], [2.768, 6.083, 3.017], [5.406, 4.158, 6.907], [9.863, 3.316, 6.939], [11.681, 0.933, 6.718], [4.019, 8.551, 10.365], [3.599, 8.081, 4.156], [5.034, 3.644, 9.84], [5.359, 1.11, 2.242], [9.864, 8.424, 10.758], [3.223, 2.243, 2.355], [8.58, 6.53, 10.432], [2.081, 11.26, 9.329], [2.131, 0.27, 11.534], [8.8, 0.277, 2.312], [11.052, 6.041, 4.247], [10.616, 5.425, 7.766], [0.624, 2.37, 5.064], [7.632, 3.745, 7.491], [1.925, 7.639, 9.63], [1.785, 3.382, 9.955], [11.741, 10.584, 5.742], [1.441, 8.195, 1.128], [7.695, 4.283, 1.518], [9.071, 7.581, 4.058], [9.018, 3.135, 4.708], [3.478, 11.671, 5.946], [0.663, 5.973, 6.302], [2.2, 0.906, 4.059], [11.06, 3.614, 3.653], [3.619, 10.729, 0.865], [2.556, 9.597, 2.641], [0.843, 10.907, 3.606], [3.323, 4.051, 3.938], [8.212, 0.748, 4.645], [2.851, 2.942, 7.895], [6.235, 7.661, 7.401], [2.042, 0.83, 7.528], [2.407, 5.521, 10.487], [7.754, 2.663, 10.017], [7.0, 6.156, 0.296], [9.607, 9.475, 1.174], [11.663, 2.93, 1.425], [0.478, 6.434, 2.298], [7.372, 7.679, 2.089], [8.635, 0.624, 7.849], [9.701, 3.671, 0.454], [11.763, 0.74, 0.434], [4.937, 6.542, 11.103], [8.783, 0.025, 11.045], [0.072, 4.993, 0.342], [8.203, 6.22, 8.11], [6.517, 10.604, 6.312], [2.463, 7.25, 7.403], [4.51, 6.091, 8.014], [2.992, 2.401, 11.736], [10.682, 1.979, 9.661], [1.968, 4.018, 5.956], [5.642, 1.254, 7.98], [7.355, 4.88, 3.816], [6.771, 10.468, 9.375], [5.998, 7.911, 4.965], [3.072, 6.498, 0.74], [11.635, 10.78, 9.856], [5.58, 0.852, 11.084], [9.571, 9.889, 6.3], [9.734, 9.814, 8.801], [6.627, 10.238, 0.651]]}}, "run_times": ["melt and quenches on learned NEPs in LAMMPS, and an anneal on PET-MAD-S 1.6, 6 runs (100 atoms): 2,476 to 4,630 s each on 4 vCPUs (AMD EPYC, Intel Xeon).", "r²SCAN+rVV10 relaxation in VASP, 6 runs (100 atoms): 563 to 1,652 s each on 16 vCPUs (AMD EPYC, Intel Xeon).", "r²SCAN response to a field in VASP (100 atoms): 3,682 s on 16 vCPUs (AMD EPYC).", "r²SCAN+rVV10 force constants in VASP (100 atoms): 1,286 s on 16 vCPUs (AMD EPYC).", "r²SCAN+rVV10 elastic constants in VASP, 6 runs (100 atoms): 748 to 1,515 s each on 16 vCPUs (AMD EPYC, Intel Xeon).", "HSE06 levels in VASP, 4 runs (100 atoms): 92 to 133 s each on 16 vCPUs (AMD EPYC, Intel Xeon).", "r²SCAN optical spectrum in VASP, 4 runs (100 atoms): 432 to 714 s each on 16 vCPUs (AMD EPYC, Intel Xeon).", "r²SCAN response to a field in VASP, with no result, 3 runs: 78 to 145 s each on 16 vCPUs (AMD EPYC)."]}